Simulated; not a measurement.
{"step": "TiCpCl3* → TiCl3* + (Cp)*", "covered_by": "Si*, 12 in the cell, or 8.8 a nm²", "abbreviations": {"Cp": "cyclopentadienyl, C5H5"}, "face": "C54-TiSi₂(111)", "about": "Part of a network of reactions for the thermal atomic layer deposition of TiSi2 on itself. The slab was cut from the crystal at rev-vdW-DF2's lattice (a = 4.805, b = 8.267, c = 8.541 Å), and is 6.9 Å thick, with its lowest 42% of atoms held and Si outermost. In rev-vdW-DF2 it had the lowest surface energy of 26 endings of 9 low-index faces that aren't polar, each in its smallest cell, at chemical potentials midway between those of the film's equilibria with its two neighbouring solids. In rev-vdW-DF2's tests of this slab with Cl, CO and an adatom, a finer k-mesh than the energies' moved an energy of adsorption by up to 0.01 eV (1.1%), a wider cell (where the site was the same) by 0.006 eV (0.5%), and more held layers by 0.04 eV (3.5%), where the percentages are of those energies' mean size. The film is taken to be this form of the crystal, though it may grow in another, or be amorphous.", "method": "Plane-wave PAW DFT in our DFT code. rev-vdW-DF2 made the structures and vibrations, from starts that learned potentials proposed, and r²SCAN+rVV10, optB88-vdW and RPBE are single points on those structures. optB88-vdW is close kin to rev-vdW-DF2, so their agreement shows little. RPBE has no dispersion, so it binds large fragments too weakly, to the slab and to each other. A star marks what is adsorbed. Energies are electronic, with no zero-point energy unless they say so. PET-MAD ran with D3 dispersion. The slab is Ti24Si48, with its lowest 30 atoms held, in a cell of 1.36 nm² by 27.5 Å, with a dipole correction. Its k-mesh is 2×2 shifted for structures and 3×3 for energies, which are extrapolated from a Gaussian smearing of 0.2 eV. Each energy had a search for lower electronic states. rev-vdW-DF2's also tested for a magnet, and the other methods have spin only where it found one. In a bond or a structure the slab's atoms are marked (s) and the layer's (l), and z is from the slab's highest atom under the layer alone. Atoms count as bonded within 1.22 times the sum of their covalent radii plus 0.1 Å, and hollows of different stacking aren't told apart. Wavenumbers are with the slab held still, so by the reduced mass the stretch of a bond to one of its atoms is too low, by up to about half where that atom is much the lighter. The layer is held still too, so the stretch of a heavy atom's bond to one of its light atoms can be several times too low. The layer serves as the surface. Its atoms stay near their places in the lowest arrangement found in which all touch the slab, and none of the slab's moves by over about 1.8 Å. Each energy is taken against that layer alone. Whatever the equation names is added to the whole layer. Whether such a layer would form, or last at a process's temperature, isn't tested here. Each reactant and product is at its lowest found, in a cell of its own with the whole layer.", "the_layer_alone_in_rev-vdW-DF2": {"copies_by_their_bonds": {"Si to 4 Si and 2 Ti": 6, "Si to 2 Si and 1 Ti": 6}, "contacts_of_bonding_length_between_copies": {"Si–Si": 12}, "it_rebuilds_the_face": "It moves atoms of the slab by up to about 1.2 Å."}, "search": "The learned potential PET-MAD began 32 scans, and refined the lowest. DFT tried 2 of its lowest paths, and a lower one may exist. Moves between sites are taken to be faster than the step.", "known_errors": ["Against 15 barriers of small molecules on Ru, Rh, Ir and NiAl, derived from measurements (three are those of functionals that match molecular beams, one of them RPBE), the mean absolute error was 0.41 eV (46% of the mean size) in rev-vdW-DF2, 0.50 (55%) in r²SCAN+rVV10, 0.35 (39%) in optB88-vdW and 0.16 (18%) in RPBE. On average rev-vdW-DF2 put the 7 from the gas 0.56 eV (77%) too low, the 5 splittings on the surface 0.29 eV (31%) too low and the 3 recombinations 0.28 eV (22%) too high. In rev-vdW-DF2, 29 differences between them of over 0.2 eV (0.87 on average) were 58% off, and 86% had the right sign. So rev-vdW-DF2 missed our pass mark (0.2 eV and 25%, with differences under 50% off and 85% right in sign). RPBE met it. Trends between faces are barely tested. No measured case had a halogen, a precursor or a large ligand, or was on Mo or a silicide.", "In all 26 whole reactions that were checked against tabulated enthalpies (of metal halides, carbonyls and RuO₄), all four methods put the way from the gaseous precursor to the film too far uphill, by a mean 1.6 to 1.9 eV a molecule (47% to 57% of the mean size). Their spread doesn't show this error, and how it's shared among the steps is unknown.", "That check is of clean faces. Among spectators only two values were checked, water's binding among O on Ru and CO's barrier to burning among O on Rh (with 0.44 of a layer, against the measured 0.5), and the mean absolute error was 0.18 eV (20% of the mean size) in rev-vdW-DF2, 0.33 (37%) in r²SCAN+rVV10, 0.18 (21%) in optB88-vdW and 0.27 (30%) in RPBE. These are too few for a pass.", "A lower arrangement may exist. A fragment that is no step's reactant has seldom had such a start.", "Of 161 random states and tops on covered faces, a search twice as long from another seed found one lower by over 0.1 eV for 29 (18%), by 1.12 eV at most, and only a higher one for 25. It found one for 1 of the 2 that had none.", "In 14 random cases with no spin in the narrower cells, VASP's r²SCAN+rVV10 gave the saddles' heights over their two ends within 0.008 eV of this program's on average (1.0% of their mean size), and 0.04 eV at worst."], "outcome": "The top is a saddle that was converged on DFT's forces, with a negative curvature along its mode. DFT relaxations from its two sides gave the structures before and after it. Those could stop at 0.05 eV/Å, so either may be a shelf and no true minimum.", "top_above_the_reactants_eV": {"covered": {"rev-vdW-DF2": 1.58, "r²SCAN+rVV10": 1.55, "optB88-vdW": 1.6, "RPBE": 2.13, "range": "0.58 eV, 34% of their mean size (0.05 eV without RPBE)"}, "clean": {"rev-vdW-DF2": 0.93, "r²SCAN+rVV10": 1.06, "optB88-vdW": 1.06, "RPBE": 1.73}}, "top_above_the_free_molecule_eV": {"covered": {"rev-vdW-DF2": 1.0, "r²SCAN+rVV10": 0.96, "optB88-vdW": 0.87, "RPBE": 2.42, "range": "1.55 eV, 118% of their mean size (0.13 eV without RPBE)", "signs": "agree"}, "clean": {"rev-vdW-DF2": 0.34, "r²SCAN+rVV10": 0.46, "optB88-vdW": 0.34, "RPBE": 2.1}}, "rise_of_the_top_from_the_clean_face_eV": {"rev-vdW-DF2": 0.66, "r²SCAN+rVV10": 0.5, "optB88-vdW": 0.52, "RPBE": 0.32, "range": "0.34 eV, 68% of their mean size (0.16 eV without RPBE)", "signs": "agree"}, "rates": {"about": "By transition-state theory, at kT/h over the highest in free energy of the top and the two sides, with no tunnelling, diffusion or count of equivalent paths. Where two fragments meet, a constant is per site, and is to be multiplied by both coverages. The adsorbate's atoms vibrate harmonically on a rigid slab, with imaginary modes and those under 50 cm⁻¹ raised to that, which understates the entropy of what is loosely bound. They leave out the layer's own vibrations and the entropy of its arrangements. The products apart have no energy here, so no rise to them is counted.", "°C": [200, 300, 400], "forward": {"rev-vdW-DF2_zero_point_change_to_the_top_eV": -0.08, "rev-vdW-DF2_prefactor_over_the_top_at_300_°C_per_s": "1.4e+12", "log10_rate_constant_per_s": {"rev-vdW-DF2": [-3.9, -1.1, 0.9], "r²SCAN+rVV10": [-3.6, -0.8, 1.1], "optB88-vdW": [-4.1, -1.2, 0.8], "RPBE": [-9.8, -6.0, -3.2], "range": [6.2, 5.2, 4.3], "range_without_RPBE": [0.5, 0.4, 0.3]}}, "from_the_gas": {"about": "Of an ideal gas that is trapped at every collision, and then either leaves or takes this step, on 15 sites a nm².", "collisions_per_site_and_s_at_10_Pa": [5500.0, 5000.0, 4600.0], "log10_chance_per_collision": {"rev-vdW-DF2": [-15.5, -13.6, -12.2], "r²SCAN+rVV10": [-15.2, -13.3, -11.9], "optB88-vdW": [-14.2, -12.5, -11.2], "RPBE": [-30.7, -26.1, -22.8], "range": [16.5, 13.6, 11.6], "range_without_RPBE": [1.3, 1.1, 1.0]}}}, "in_rev-vdW-DF2": {"apart": {"TiCpCl3*": "no bond to the slab", "(Cp)*": "C to 1 Si (×3)"}, "along_the_path": {"before": {"eV_against_the_top_on_the_structures_mesh": -1.54, "parting_Ti1–C6_Å": 2.34, "bonded": "Ti to 1 Si"}, "top": {"eV_against_the_top_on_the_structures_mesh": 0.0, "parting_Ti1–C6_Å": 2.35, "bonded": "C to 1 Si"}, "after": {"eV_against_the_top_on_the_structures_mesh": -1.01, "parting_Ti1–C6_Å": 4.59, "bonded": "Ti to 2 Si; C to 1 Si"}}, "at_the_top": {"bonds_to_the_slab_Å": {"C10–Si(l)": [2.04]}, "own_bonds_Å": {"C2–C4": 1.37, "Ti1–C6": 2.35, "C4–C6": 1.45, "Ti1–C8": 2.37, "C6–C8": 1.41, "C2–C10": 1.47, "C8–C10": 1.49, "Ti1–Cl12": 2.22, "Ti1–Cl13": 2.27, "Ti1–Cl14": 2.26}, "bader_charge_e": -0.57, "bader_charges_e": {"Ti1": 1.74, "C2": -0.02, "C4": -0.01, "C6": -0.18, "C8": -0.2, "C10": -0.49, "Cl12": -0.54, "Cl13": -0.61, "Cl14": -0.6}, "work_function_eV": {"the_layer_alone": 5.03, "with_it": 4.83}, "moment_of_the_cell_μB": 0.73, "wavenumbers_cm-1": "38i 30 37 54 71 77 87 115 127 135 142 160 188 221 293 309 405 417 551 605 731 739 781 796 823 881 911 949 988 1020 1054 1091 1195 1263 1354 1381 1486 2889 3099 3116 3117 3138", "structure_Å": "Ti1 0.00 0.00 3.55; C2 -3.53 0.25 3.72; H3 -4.43 -0.31 3.44; C4 -2.82 0.11 4.88; H5 -3.06 -0.57 5.70; C6 -1.68 1.00 4.85; H7 -1.05 1.24 5.71; C8 -1.68 1.68 3.62; H9 -1.12 2.58 3.38; C10 -2.85 1.21 2.84; H11 -3.48 2.02 2.43; Cl12 1.05 -0.91 5.28; Cl13 -1.15 -1.81 2.82; Cl14 1.46 1.66 3.10; Si(l) -2.25 0.53 1.00"}}, "notes": ["TiCpCl3* is taken as it lands from the gas, with no full bond from its Ti to the slab. A form with one may be much lower, and may be the one in which it lands on another face.", "The top's structure and vibrations were found without spin. Its single point has spin, which lowers it by 0.03 eV in rev-vdW-DF2.", "The two faces' tops are bound in unlike ways, so their difference includes a change of path.", "In RPBE the reactant lies above the free molecule at this structure, so barriers and rates from that state mean little there."], "doubts": ["Some of these results are doubtful; see the notes after them."], "notes_on_the_results": {"doubts": ["(Cp)* on the clean face moves an atom of the slab by 1.39 Å, so it doesn't simply lie on the face as that was cut."]}, "run_times": ["a search for a fragment's layers with the learned potential PET-MAD (102 atoms): 2,171 s on 16 vCPUs (AMD EPYC).", "anneals by molecular dynamics, and relaxations with a learned potential, and not DFT (84 atoms): 143 s on one shared H100.", "relaxations with a learned potential, and not DFT (84 atoms): 1 s on one shared H100.", "rev-vdW-DF2 relaxation of a slab in our DFT code, 2 runs (84 atoms): 62 to 68 s each on 16 vCPUs (AMD EPYC).", "rev-vdW-DF2 single point on a slab in our DFT code, with a search for lower electronic states, 4 runs (84 to 98 atoms): 19 to 715 s each on 16 vCPUs (AMD EPYC, Intel Xeon).", "a search for a fragment's poses with the learned potential PET-MAD (98 atoms): 1,644 s on 16 vCPUs (Intel Xeon).", "a search for a step's saddles with the learned potential PET-MAD (98 atoms): 1,915 s on 16 vCPUs (AMD EPYC).", "rev-vdW-DF2 search for a saddle and its ends in our DFT code, with the learned potential PET-MAD choosing the steps, 2 runs (98 atoms): 1,285 to 16,779 s each on 16 vCPUs (AMD EPYC, Intel Xeon).", "r²SCAN+rVV10 single point on a slab in our DFT code, with a search for lower electronic states, 2 runs (84 to 98 atoms): 252 to 292 s each on 16 vCPUs (AMD EPYC, Intel Xeon).", "optB88-vdW single point on a slab in our DFT code, with a search for lower electronic states, 2 runs (84 to 98 atoms): 48 to 330 s each on 16 vCPUs (AMD EPYC, Intel Xeon).", "RPBE single point on a slab in our DFT code, with a search for lower electronic states, 2 runs (84 to 98 atoms): 47 to 177 s each on 16 vCPUs (AMD EPYC, Intel Xeon).", "rev-vdW-DF2 relaxation of a held top in our DFT code, with the learned potential PET-MAD choosing the steps (98 atoms): 118 s on 16 vCPUs (AMD EPYC).", "rev-vdW-DF2 force constants of an adsorbate by finite differences in our DFT code, 3 runs (98 atoms): 337 to 725 s each on 16 vCPUs (AMD EPYC, Intel Xeon)."]}